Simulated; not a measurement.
{"formula": "Ba2LaNb5O15", "space_group": "P4/mbm", "property": "electric field gradients and quadrupole couplings", "method": {"name": "r²SCAN", "program": "dft", "known_error": "In our tests on 74 crystals, 83 quadrupole couplings of various elements lay typically 10% from the measured ones, and within 25% four times in five, though small ones can be far off."}, "notes": ["The gradients are for atoms at rest. Vzz is the tensor's principal value of largest size. A coupling is the size of eQVzz/h, for the isotope's tabulated quadrupole moment Q (Stone, IAEA, INDC(NDS)-0833, 2021). A site's number counts its element's sites in the structure's order."], "caution": "Some of these results are doubtful; see the notes after them.", "structure": {"cell": {"a": 12.585, "c": 3.987}, "sites": [["Ba", "4g", 0.1666, 0.6666, 0], ["La", "2a", 0, 0, 0], ["Nb", "2c", 0, 0.5, 0.5], ["Nb", "8j", 0.0783, 0.2123, 0.5], ["O", "2d", 0, 0.5, 0], ["O", "4h", 0.2764, 0.7764, 0.5], ["O", "8i", 0.0781, 0.2014, 0], ["O", "8j", 0.0073, 0.6587, 0.5], ["O", "8j", 0.0627, 0.8677, 0.5]], "relaxed_in": "r²SCAN", "starting_structure": "a calculated one from the Materials Project"}, "values": {"sites": {"Ba": {"Vzz_1e21_V_per_m2": 11.4, "asymmetry": 0.34, "isotope": "137Ba", "quadrupole_coupling_size_MHz": 65.3, "highest_NQR_line_MHz": 33.3}, "La": {"Vzz_1e21_V_per_m2": -1.86, "asymmetry": 0.0, "isotope": "139La", "quadrupole_coupling_size_MHz": 9.26, "highest_NQR_line_MHz": 1.98}, "Nb1": {"Vzz_1e21_V_per_m2": 7.47, "asymmetry": 0.83, "Vzz_axis": "at right angles to c", "isotope": "93Nb", "quadrupole_coupling_size_MHz": 57.8, "highest_NQR_line_MHz": 9.07}, "Nb2": {"Vzz_1e21_V_per_m2": 5.08, "asymmetry": 0.7, "Vzz_axis": "at right angles to c (towards a neighbouring O)", "isotope": "93Nb", "quadrupole_coupling_size_MHz": 39.3, "highest_NQR_line_MHz": 6.28}, "O1": {"Vzz_1e21_V_per_m2": -1.16, "asymmetry": 0.39, "isotope": "17O", "quadrupole_coupling_size_MHz": 0.717, "highest_NQR_line_MHz": 0.209}, "O2": {"Vzz_1e21_V_per_m2": -1.6, "asymmetry": 0.39, "isotope": "17O", "quadrupole_coupling_size_MHz": 0.99, "highest_NQR_line_MHz": 0.289}, "O3": {"Vzz_1e21_V_per_m2": -0.9, "asymmetry": 0.27, "isotope": "17O", "quadrupole_coupling_size_MHz": 0.555, "highest_NQR_line_MHz": 0.164}, "O4": {"Vzz_1e21_V_per_m2": 1.15, "asymmetry": 0.49, "isotope": "17O", "quadrupole_coupling_size_MHz": 0.711, "highest_NQR_line_MHz": 0.204}, "O5": {"Vzz_1e21_V_per_m2": 1.43, "asymmetry": 0.73, "isotope": "17O", "quadrupole_coupling_size_MHz": 0.885, "highest_NQR_line_MHz": 0.245}}}, "ground_state": {"method": "r²SCAN", "program": "dft", "energy_above_hull_meV_per_atom": 5, "magnetic_order": "none"}, "notes_on_the_results": {"notes": ["By Löwdin's projections, Nb1's d orbitals hold 3.13 electrons, and dxy + dx²−y² − (dxz + dyz)/2 − dz² is +0.19, with z along the axis of Vzz; Nb2's d orbitals hold 3.14 electrons, and dxy + dx²−y² − (dxz + dyz)/2 − dz² is +0.09, with z along the axis of Vzz. These counts move charge from anions to cations, so they compare only between sites with like neighbours, and to about 0.03 electron. A positive imbalance makes Vzz more positive, but uneven p orbitals, which aren't counted, often outweigh it.", "At Ba, La, O1, O2, O3, O4 and O5, a coarser mesh of k-points may change the gradient by up to a quarter, or by 0.04 × 10²¹ V/m² where it is small.", "Where the asymmetry is near 1, Vzz's sign and axis say little.", "The remaining notes are on the crystal's structure and ground state.", "The ground state's Fermi level lies about 0.7 eV above a gap of about 2.6 eV, with 4 electrons between them for every 46 atoms."]}, "run_times": {"this_property": ["r²SCAN single point with electric field gradients, 2 runs (46 atoms): 12 s (108 k-points) and 17 s (144 k-points) on 16 vCPUs (AMD EPYC).", "r²SCAN single point (46 atoms, 144 k-points): 79 s on 16 vCPUs (Intel Xeon).", "Together these used 29 vCPU-minutes."]}}